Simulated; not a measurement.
{"formula": "ScTiMo2C3", "space_group": "Cm", "property": "relaxed structure and formation energy", "method": {"name": "r²SCAN", "program": "dft", "known_error": "On alloys and other crystals with few anions or none in our tests, it missed measured formation enthalpies by 0.05 eV per atom and volumes by 1.5% on average. Its competing phases and elements may have used any of our builds. Put on one zero, their energies agreed within 0.13 meV per atom in nine of ten, but about one magnetic run in fifty ended in another state."}, "notes": ["A learned potential took the relaxation's first steps, and DFT finished it. No distortion of lower symmetry was looked for, except any that an order of spins or orbitals brings, so the crystal may be unstable against one.", "The hull is built from a list of measured and predicted phases of these elements, in the same method. Most of those were relaxed by a learned potential and then loosely by DFT, which in a few left the potential's cell as it was.", "In our tests the cohesive energies of 22 transition metals missed by 0.4 eV per atom on average, and a compound carries its elements' errors in proportion.", "The states at the Fermi level are averaged over about 0.1 eV.", "A label such as Mo1 counts that element's sites, in the structure's order.", "Our list of phases has no other structure of this formula, so none was compared."], "structure": {"cell": {"a": 11.131, "b": 3.173, "c": 5.341, "beta": 115.27}, "sites": [["Sc", "2a", 0, 0, 0], ["Ti", "2a", 0.2514, 0, 0.5958], ["Mo", "2a", 0.4825, 0, 0.4576], ["Mo", "2a", 0.7576, 0, 0.1252], ["C", "2a", 0.3493, 0, 0.0271], ["C", "2a", 0.628, 0, 0.3187], ["C", "2a", 0.8862, 0, 0.5492]], "relaxed_in": "r²SCAN", "before_relaxation": {"source": "a calculated one from the Open Quantum Materials Database", "space_group": "Cm", "cell": {"a": 11.158, "b": 3.178, "c": 5.364, "beta": 115.51}, "sites": [["Sc", "2a", 0, 0, 0], ["Ti", "2a", 0.2524, 0, 0.5951], ["Mo", "2a", 0.484, 0, 0.4598], ["Mo", "2a", 0.7572, 0, 0.1224], ["C", "2a", 0.3508, 0, 0.0279], ["C", "2a", 0.6284, 0, 0.3167], ["C", "2a", 0.886, 0, 0.5493]]}}, "values": {"formation_energy_eV_per_atom": -0.473, "energy_above_hull_meV_per_atom": 117, "cohesive_energy_eV_per_atom": 6.59, "band_gap_eV": 0.0, "states_at_fermi_level_per_eV_per_atom": 0.36, "unenhanced_sommerfeld_coefficient_mJ_per_K2_per_mol_of_atoms": 0.86, "density_g_per_cm3": 6.25, "volume_Å3_per_atom": 12.18, "magnetic_order": "none", "dimensions_of_bonding": 3, "is_polar": true, "nearest_neighbours_Å": {"Mo–C": 2.05, "Ti–C": 2.09, "Sc–C": 2.19}, "neighbours": {"Sc": "5 C (1 at 2.19, 2 at 2.32 and 2 at 2.36 Å), 7 Mo at 2.99 to 3.24 Å, 3 Ti (2 at 3.12 and 1 at 3.22 Å) and 2 Sc at 3.17 Å", "Ti": "5 C (1 at 2.09, 2 at 2.20 and 2 at 2.27 Å), 7 Mo at 2.96 to 3.22 Å, 3 Sc (2 at 3.12 and 1 at 3.22 Å) and 2 Ti at 3.17 Å", "Mo1": "4 C (1 at 2.05, 2 at 2.09 and 1 at 2.14 Å), 4 Mo (2 at 2.85 and 2 at 3.17 Å), 3 Ti (1 at 2.96 and 2 at 3.18 Å) and 4 Sc (2 at 2.99 and 2 at 3.24 Å)", "Mo2": "4 C (2 at 2.07 and 2 at 2.10 Å), 4 Mo (2 at 2.85 and 2 at 3.17 Å), 4 Ti (2 at 3.00 and 2 at 3.22 Å) and 3 Sc (1 at 3.04 and 2 at 3.09 Å)", "C1": "3 Mo (2 at 2.07 and 1 at 2.14 Å), 1 Ti at 2.09 Å and 2 Sc at 2.36 Å", "C2": "2 Mo at 2.05 and 2.10 Å, 2 Ti at 2.20 Å and 2 Sc at 2.32 Å", "C3": "3 Mo (2 at 2.09 and 1 at 2.10 Å), 1 Sc at 2.19 Å and 2 Ti at 2.27 Å"}, "lowest_mixture_of_other_formulas": [{"formula": "Sc2Mo2C3", "space_group": "C2/m", "share_of_atoms": 0.5, "formation_energy_eV_per_atom": -0.527, "structure_is_from": "OQMD"}, {"formula": "Ti2MoC3", "space_group": "P6_3/mmc", "share_of_atoms": 0.429, "formation_energy_eV_per_atom": -0.761, "structure_is_from": "our own calculations"}, {"formula": "Mo", "share_of_atoms": 0.071}], "energy_above_that_mixture_meV_per_atom": 117}, "notes_on_the_results": {"notes": ["Through its 5 C, Sc shares edges with 2 Sc, 3 Ti and 3 Mo, and corners with 2 Ti and 7 Mo. Through its 5 C, Ti shares edges with 3 Sc, 2 Ti and 3 Mo, and corners with 2 Sc and 7 Mo. Through its 4 C, Mo1 shares edges with 2 Sc, 1 Ti and 2 Mo, and corners with 2 Sc, 5 Ti and 3 Mo (Mo–C–Mo 99 to 173°). Through its 4 C, Mo2 shares edges with 1 Sc, 2 Ti and 2 Mo, and corners with 5 Sc, 2 Ti and 3 Mo (Mo–C–Mo 100 to 173°).", "The formation energy is relative to hcp Sc (ferromagnetic in r²SCAN, unlike the real metal; the moments lower that metal by about 40 meV per Sc atom), ω-Ti (lower in r²SCAN than its usual form), bcc Mo and graphite.", "No lower state came from starting with parallel or opposed spins."]}, "run_times": {"relaxation_and_ground_state": ["The learned potential PET-MAD, first guess at the structure, which DFT may not use (7 atoms): 12 s on 4 vCPUs (Intel Xeon).", "r²SCAN single point, 7 runs (7 atoms): from 15 s (432 k-points, light settings) to 41 s (384 k-points, spin-polarised, light settings) on 4 vCPUs (Intel Xeon), summing to 3.0 min.", "r²SCAN single point, 5 runs: from 7 s (7 atoms, 1,125 k-points) to 22 s (14 atoms, 216 k-points, spin-polarised, light settings) on 16 vCPUs, summing to 69 s.", "r²SCAN relaxation (7 atoms, 480 k-points, 6 steps): 19 s on 16 vCPUs (Intel Xeon).", "r²SCAN single point with band energies (7 atoms, 512 k-points, bands at 798 k-points): 28 s on 16 vCPUs (Intel Xeon).", "Together these used 44 vCPU-minutes."]}}